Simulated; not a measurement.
{"formula": "HfV2F8", "space_group": "C2/m", "property": "magnetocrystalline anisotropy and orbital moments", "method": {"name": "r²SCAN with spin–orbit coupling, in the projected form, by second variation", "program": "dft", "known_error": "On insulators with first-row d³ or high-spin d⁵ ions in our tests, it missed the measured anisotropy by up to 0.35 meV per magnetic atom. On eight of those in the DFT code, second variation missed by up to 0.13 meV, which was half of that crystal's measured value, and gave the wrong sign for one with a tiny anisotropy. r²SCAN has no unique form for spins that can tilt. On 60 random magnets with small cells, in the DFT code but with older PAW data and coarser k-meshes, the spin–orbit part in its multicollinear form, which we trust less, differed from the projected form's by a median of 21%, and had the other sign for 6. In the projected form, second variation came within 10% of self-consistent runs for 56 of the 58 of those that had both."}, "notes": ["Spin–orbit coupling is added to the collinear state by second variation. In r²SCAN the spin moments within atomic spheres are V ±2.25 μB. This calculation leaves out the U, so its moments and gap differ from the ground state's. Without spin–orbit coupling, and on a rough k-mesh, the gap is about 2.1 eV.", "With so heavy an element, second variation can be a third off a self-consistent result.", "The anisotropy is for 0 K, and includes the dipolar energy. We haven't tested the orbital moments against measurements.", "The remaining notes are on the crystal's structure and ground state.", "In our tests on five chlorides and bromides, the gap in r²SCAN with a U was up to 1.5 eV too narrow. We have tested no fluoride, whose gap may be several eV too narrow.", "r²SCAN+U can choose the wrong magnetic order, or give one to a crystal that really has none."], "caution": "Some of these results are doubtful; see the notes after them.", "structure": {"cell": {"a": 9.569, "b": 7.087, "c": 4.289, "beta": 93.86}, "sites": [["Hf", "2a", 0, 0, 0], ["V", "4i", 0.3823, 0, 0.7372], ["F", "4i", 0.1667, 0, 0.7446], ["F", "4i", 0.3998, 0, 0.2404], ["F", "8j", 0.0986, 0.2075, 0.246]], "relaxed_in": "r²SCAN+U (U = 1 eV on V)", "starting_structure": "a calculated one from the Alexandria database"}, "values": {"anisotropy_constant_MJ_per_m3": 0.034, "anisotropy_energy_meV_per_magnetic_atom": 0.015, "easy_axis": "[0.26 0 1]", "hard_axis": "[−0.83 0 1]", "direction_is_clear_of_the_known_error": false, "orbital_moments_μB": {"spins along [0.26 0 1]": {"V": -0.03}, "spins along b": {"V": -0.028}}}, "ground_state": {"method": "r²SCAN+U", "program": "dft", "energy_above_hull_meV_per_atom": 58, "magnetic_order": "antiferromagnetic"}, "notes_on_the_results": {"notes": ["In the calculated order, spins are opposed in all of the V–V pairs at 3.08 Å and in all at 3.14 Å. The real crystal's pattern can be another.", "The easiest direction comes out as [0.26 0 1]. Spins along b cost 0.0154 meV per magnetic atom more, and along [−0.83 0 1], the hardest, 0.0309. The barrier between the first two is K = 0.0339 MJ/m³, to within about 0.0017 from the k-points and their smearing. K is less than semilocal functionals usually miss by in an insulator, so which direction is easier isn't settled.", "In meV per magnetic atom, the energy along b less that along [0.26 0 1] is made of +0.0246 from spin–orbit coupling in second variation and −0.0092 from the dipolar fields between the atoms (without a sample's shape). Half the change in each element's spin–orbit energy is Hf +0.0080, V +0.0174, F −0.0004. That splits what two elements cause together equally between them, and would add up to the first part if second order were exact.", "Orbital moments are means over a site's atoms, projected on orthogonalised (Löwdin) atomic orbitals, in second variation, and positive where parallel to the atom's spin.", "The dipolar part is summed over the spin density of the run without spin–orbit coupling. It leaves out each atom's field on itself, taking an atom to be all the points that lie nearest to it. With touching spheres as the atoms, it would be −0.0072 meV per magnetic atom, in place of −0.0092.", "In its projected form, r²SCAN sees the spin density only along the direction that is being tested, so a tilt of the spins away from that direction has no exchange field.", "The finest k-mesh has 600 points, with a smearing of 0.05 eV. The directions are compared by their free energies at that smearing. The PAW data and the cutoff, of 627 eV, are the defaults of the DFT code."]}, "run_times": {"this_property": ["r²SCAN single point (11 atoms, 75 k-points, spin-polarised): 21 s on 4 vCPUs (Intel Xeon).", "NumPy and SciPy, dipolar sum over the spin density: 9 s on 4 vCPUs (Intel Xeon).", "r²SCAN single point with force-theorem magnetic anisotropy, continued from the converged state (11 atoms, 75 k-points, 600-point k-mesh for the non-self-consistent bands, spin-polarised): 2.6 min on 4 vCPUs (Intel Xeon).", "Together these used 13 vCPU-minutes."]}}